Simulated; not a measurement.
{"formula": "HfPdAuZn", "space_group": "F-43m", "property": "plasma frequency and Fermi velocity", "method": {"name": "r²SCAN", "program": "The DFT code and BoltzTraP2 26.3.1", "known_error": "In our tests on 28 metals, its plasma frequencies missed the measured ones by 13% in the median and were mostly too high, most of all in the magnets Fe and FeSn, at 1.7 and 2.6 times the measured."}, "notes": ["BoltzTraP2 interpolated the bands from 120 irreducible k-points. The sums over the Fermi surface are at 300 K, without spin–orbit coupling. The plasma frequency is Drude's, unscreened. All electrons are taken to have one mean free path λ, which isn't calculated. Correlations that make electrons heavier are left out."], "structure": {"cell": {"a": 6.447}, "sites": [["Hf", "4a", 0, 0, 0], ["Pd", "4c", 0.25, 0.25, 0.25], ["Au", "4d", 0.75, 0.75, 0.75], ["Zn", "4b", 0.5, 0.5, 0.5]], "relaxed_in": "r²SCAN", "starting_structure": "a calculated one from the Alexandria database"}, "values": {"plasma_frequency_eV": 5.81, "rms_fermi_velocity_1e5_m_per_s": 6.63, "resistivity_times_mean_free_path_1e-16_ohm_m2": 10.1}, "ground_state": {"method": "r²SCAN", "program": "dft", "energy_above_hull_meV_per_atom": 78, "magnetic_order": "none"}, "notes_on_the_results": {"notes": ["On their own k-mesh, these sums have 0.49 states per eV and atom at the Fermi level."]}, "run_times": {"this_property": ["r²SCAN single point with band energies, 3 runs (4 atoms, 9×9×9 k-mesh): from 7 s (bands at 47 k-points) to 17 s (bands at 120 k-points) on 4 vCPUs, summing to 39 s.", "BoltzTraP2, band interpolation and Boltzmann transport, 2 runs (4 atoms, 4 bands): 8 s (47 irreducible k-points) and 8 s (120 irreducible k-points) on 4 vCPUs (Intel Xeon).", "Together these used 3.7 vCPU-minutes."]}}